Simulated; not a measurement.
{"formula": "Nb4Mn5Al", "space_group": "P4/mmm", "property": "Bader charges", "method": {"name": "r²SCAN, with Bader's analysis of the density", "program": "our DFT code", "known_error": "In our tests on over 100 crystals, our DFT code's and VASP's mean charges of an element differed by 0.01 e in the median, and by about 0.3 e at most, in perchlorates, where our DFT code's match a calculation with all the electrons."}, "notes": ["Sites are numbered by element in the order of the structure's list, and are given only where an element's atoms differ by 0.05 e or more.", "A Bader charge is not an oxidation state: in a salt it's usually smaller, and in an alloy it also counts how the atoms share the space.", "Our own script averages the atoms' charges, and gives any maximum of the density on a bond between two like atoms of a non-metal or metalloid to those atoms.", "Electrons between the atoms, as in an electride, count as an atom's unless the density has a maximum there.", "The remaining notes are on the crystal's structure and ground state.", "r²SCAN can give a metal moments that are too large, or that the real one lacks, and can choose the wrong order.", "r²SCAN's large moments on Mn made several metals' volumes over 5% too large in our tests."], "caution": "The crystal's structure or ground state is in some doubt; see the notes after the results.", "values": {"mean_charges_e": {"Nb": 0.65, "Mn": -0.58, "Al": 0.32}, "charges_of_unlike_sites_e": {"Nb1": 0.73, "Nb2": 0.57, "Mn1": -0.75, "Mn2": -0.73, "Mn3": -0.36}, "mean_basin_volumes_Å3": {"Nb": 14.8, "Mn": 14.7, "Al": 13.3}}, "structure": {"cell": {"a": 3.056, "c": 15.652}, "sites": [["Nb", "2g", 0, 0, 0.0973], ["Nb", "2g", 0, 0, 0.2918], ["Mn", "1c", 0.5, 0.5, 0], ["Mn", "2h", 0.5, 0.5, 0.1955], ["Mn", "2h", 0.5, 0.5, 0.4012], ["Al", "1b", 0, 0, 0.5]], "relaxed_in": "r²SCAN", "starting_structure": "a calculated one from the Alexandria database"}, "ground_state": {"method": "r²SCAN", "program": "our DFT code", "energy_above_hull_meV_per_atom": 104, "magnetic_order": "ferromagnetic", "kind_of_order_is_decided_in_this_method": false}, "notes_on_the_results": {"notes": ["The remaining notes are on the crystal's structure and ground state.", "The magnetic order is undecided, since the lowest states are too close to rank with confidence."]}, "run_times": {"this_property": ["Our DFT code, r²SCAN single point with Bader charges (10 atoms, 576 k-points, spin-polarised): 99 s on 4 vCPUs (AMD EPYC)."]}}